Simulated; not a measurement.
{"formula": "Fe2ZrF8", "space_group": "C2/m", "property": "electric field gradients and quadrupole couplings", "method": {"name": "r²SCAN+U (U = 2.5 eV on Fe)", "program": "dft", "known_error": "In our tests on 74 crystals, none a known magnet or with a U, 83 quadrupole couplings lay typically 10% from the measured ones, but small ones can be far off, and in four salts with nearly degenerate d orbitals Fe's Mössbauer splittings were mostly 1.6 to 3 times too large."}, "notes": ["The gradients are for atoms at rest. Vzz is the tensor's principal value of largest size. A coupling is the size of eQVzz/h, for the isotope's tabulated quadrupole moment Q (Stone, IAEA, INDC(NDS)-0833, 2021). A site's number counts its element's sites in the structure's order.", "The gradients are those of the magnetic state, whose order, uneven filling of the orbitals or slight distortion can give a site a gradient or an asymmetry that the structure's symmetry forbids. Where it makes a site's atoms differ, the largest is given. An NQR line leaves out the hyperfine field of that order, which would split it.", "The remaining notes are on the crystal's structure and ground state.", "In our tests on five chlorides and bromides, the gap in r²SCAN with a U was up to 1.5 eV too narrow. We have tested no fluoride, whose gap may be several eV too narrow.", "r²SCAN+U can choose the wrong magnetic order, or give one to a crystal that really has none."], "caution": "The crystal's structure or ground state is in some doubt; see the notes after the results.", "values": {"sites": {"Fe": {"Vzz_1e21_V_per_m2": 16.4, "asymmetry": 0.19}, "Zr": {"Vzz_1e21_V_per_m2": 7.76, "asymmetry": 0.22, "Vzz_axis": "at 65° to its shortest bond (to F)", "isotope": "91Zr", "quadrupole_coupling_size_MHz": 33.0, "highest_NQR_line_MHz": 9.81}, "F1": {"Vzz_1e21_V_per_m2": 7.84, "asymmetry": 0.08}, "F2": {"Vzz_1e21_V_per_m2": -7.8, "asymmetry": 0.43}, "F3": {"Vzz_1e21_V_per_m2": 6.01, "asymmetry": 0.07}}}, "structure": {"cell": {"a": 9.479, "b": 7.106, "c": 4.376, "beta": 95.19}, "sites": [["Fe", "4i", 0.3785, 0, 0.7255], ["Zr", "2a", 0, 0, 0], ["F", "4i", 0.1713, 0, 0.7542], ["F", "4i", 0.409, 0, 0.2383], ["F", "8j", 0.1006, 0.2046, 0.2514]], "relaxed_in": "r²SCAN+U (U = 2.5 eV on Fe)", "starting_structure": "a calculated one from the Alexandria database"}, "ground_state": {"method": "r²SCAN+U", "program": "dft", "energy_above_hull_meV_per_atom": 70, "magnetic_order": "antiferromagnetic"}, "notes_on_the_results": {"notes": ["The remaining notes are on the crystal's structure and ground state.", "The electrons with a U may settle in several states, and this is the lowest that a search found in this cell."]}, "run_times": {"this_property": ["r²SCAN+U single point with electric field gradients (22 atoms, 144 k-points, spin-polarised): 22 s on 16 vCPUs (AMD EPYC)."]}}